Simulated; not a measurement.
{"formula": "NiNbON", "space_group": "P4/nmm", "property": "band gap", "method": {"name": "HSE06, without phonons or spin–orbit coupling", "program": "dft", "known_error": "In our tests HSE06 closed several narrow gaps, of up to 0.3 eV, and an optical one of 0.75 eV. A zero can also be false where the real crystal has a lower symmetry."}, "notes": ["The calculation keeps the crystal's symmetry, so it could miss a gap that needs orbitals or charges to order, or atoms to pair."], "values": {"band_gap_eV": 0.0}, "structure": {"origin_choice": 2, "cell": {"a": 3.247, "c": 7.12}, "sites": [["Ni", "2a", 0.75, 0.25, 0], ["Nb", "2c", 0.25, 0.25, 0.3103], ["O", "2b", 0.75, 0.25, 0.5], ["N", "2c", 0.25, 0.25, 0.7992]], "relaxed_in": "r²SCAN", "starting_structure": "a calculated one from the Open Quantum Materials Database"}, "ground_state": {"method": "r²SCAN", "program": "dft", "energy_above_hull_meV_per_atom": 659, "band_gap_eV": 0.0, "magnetic_order": "none"}, "notes_on_the_results": {"notes": ["The bands touch, cross or nearly do, so any gap is under 0.05 eV.", "The band edges aren't followed once the gap has closed, so how far the bands overlap or have crossed is unknown."]}, "run_times": {"this_property": ["HSE06 single point with band energies, 3 runs (8 atoms, 216 k-points): from 13 s (bands at 10 k-points) to 17 s (bands at 3 k-points) on 16 vCPUs (AMD EPYC), summing to 44 s.", "HSE06 single point (8 atoms, 216 k-points): 10 s on 16 vCPUs (AMD EPYC).", "Together these used 14 vCPU-minutes."]}}